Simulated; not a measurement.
{"formula": "NaCu3TiS4", "space_group": "P-43m", "property": "relaxed structure and formation energy", "method": {"name": "r²SCAN", "program": "dft", "known_error": "On compounds other than oxides and halides in our tests, it missed measured formation enthalpies by 0.06 eV per atom and volumes by 1.6% on average. Its competing phases and elements may have used any of our builds. Put on one zero, their energies agreed within 0.13 meV per atom in nine of ten, but about one magnetic run in fifty ended in another state."}, "notes": ["A learned potential took the relaxation's first steps, and DFT finished it. No distortion of lower symmetry was looked for, except any that an order of spins or orbitals brings, so the crystal may be unstable against one.", "The hull is built from a list of measured and predicted phases of these elements, in the same method. Most of those were relaxed by a learned potential and then loosely by DFT, which in a few left the potential's cell as it was.", "In our tests the cohesive energies of 22 transition metals missed by 0.4 eV per atom on average, and a compound carries its elements' errors in proportion.", "The formation energy is relative to bcc Na, fcc Cu, ω-Ti (lower in r²SCAN than its usual form) and orthorhombic S₈.", "Our list of phases has no other structure of this formula, so none was compared.", "r²SCAN puts Cu's and Ag's filled d levels too high, so such a compound's gap is typically 0.6 to 1.1 eV too narrow, and can close."], "structure": {"cell": {"a": 5.614}, "sites": [["Na", "1a", 0, 0, 0], ["Cu", "3c", 0, 0.5, 0.5], ["Ti", "1b", 0.5, 0.5, 0.5], ["S", "4e", 0.2688, 0.2688, 0.2688]], "relaxed_in": "r²SCAN", "before_relaxation": {"source": "a calculated one, made by putting other elements into a structure from the Materials Project or the Crystallography Open Database and relaxing it with the learned potential PET-OMat", "space_group": "P-43m", "cell": {"a": 5.648}, "sites": [["Na", "1a", 0, 0, 0], ["Cu", "3c", 0, 0.5, 0.5], ["Ti", "1b", 0.5, 0.5, 0.5], ["S", "4e", 0.2689, 0.2689, 0.2689]]}}, "values": {"formation_energy_eV_per_atom": -0.94, "energy_above_hull_meV_per_atom": 0, "cohesive_energy_eV_per_atom": 4.19, "band_gap_eV": 1.82, "gap_is_direct": false, "least_direct_gap_eV": 2.19, "density_g_per_cm3": 3.66, "volume_Å3_per_atom": 19.66, "magnetic_order": "none", "dimensions_of_bonding": 3, "is_polar": false, "nearest_neighbours_Å": {"Ti–S": 2.25, "Cu–S": 2.38, "Na–S": 2.61}, "neighbours": {"Na": "4 S at 2.61 Å [NaS₄ tetrahedron]", "Cu": "4 S at 2.38 Å and 2 Ti at 2.81 Å [CuS₄ tetrahedron, angles 101 to 114°]", "Ti": "4 S at 2.25 Å and 6 Cu at 2.81 Å [TiS₄ tetrahedron]", "S": "1 Ti at 2.25 Å, 3 Cu at 2.38 Å and 1 Na at 2.61 Å"}, "shortest_distances_of_other_pairs_Å": {"Na–Cu": 3.97, "Cu–Cu": 3.97}, "lowest_mixture_of_other_formulas": [{"formula": "Cu4TiS4", "space_group": "I-42m", "share_of_atoms": 0.5, "formation_energy_eV_per_atom": -0.729, "structure_is_from": "the Materials Project"}, {"formula": "Na2Cu2TiS4", "space_group": "Cm", "share_of_atoms": 0.5, "formation_energy_eV_per_atom": -1.124, "structure_is_from": "our own calculations"}], "energy_above_that_mixture_meV_per_atom": -14}, "notes_on_the_results": {"notes": ["Through its 4 S, Na shares corners with 12 Cu and 4 Ti. Through its 4 S, Cu shares edges with 2 Ti, and corners with 4 Na and 8 Cu (Cu–S–Cu 113°). Through its 4 S, Ti shares edges with 6 Cu, and corners with 4 Na.", "The relaxed crystal is itself among the listed phases, one from OQMD.", "No moments survive from a start with parallel spins.", "The band gap is indirect, from R to X. The least direct gap lies at a point near k = (0.5, 0.5, 0.27). Here k is in the reciprocal axes of the conventional cell."]}, "run_times": {"relaxation_and_ground_state": ["The learned potential PET-MAD, first guess at the structure, which DFT may not use (9 atoms): 12 s on 4 vCPUs (AMD EPYC).", "r²SCAN single point, 2 runs (9 atoms): 9 s (256 k-points) and 11 s (54 k-points, spin-polarised) on 4 vCPUs (AMD EPYC).", "r²SCAN relaxation (9 atoms, 54 k-points, 2 steps): 7 s on 4 vCPUs (AMD EPYC).", "r²SCAN single point with band energies, 3 runs (9 atoms, 54 k-points): from 8 s (bands at 14 k-points) to 13 s (bands at 36 k-points) on 4 vCPUs, summing to 30 s.", "Together these used 4.6 vCPU-minutes."]}}